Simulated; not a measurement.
{"formula": "Rb2CrF6", "space_group": "Fm-3m", "property": "infrared spectrum", "method": {"name": "r²SCAN+U (U = 1 eV on Cr), from the harmonic vibrations at Γ and the Born charges, with those charges from Berry phases, and with the electronic permittivity in HSE06", "program": "dft", "known_error": "In our tests of r²SCAN on 200 measured infrared and Raman lines of 41 crystals, half of the frequencies were within 1.6% and nine in ten within 7%, soft ones worst, but no intensity was compared with a measurement; none of those tests was on a magnet."}, "notes": ["In our tests HSE06's electronic permittivity was 5% below the measured one in MnO, and 7 to 25% below PBEsol+U's in four oxides.", "By symmetry, the optical modes are A1g + Eg + 2T2g, seen in Raman spectra alone; 3T1u, seen in infrared spectra alone; and T1g + T2u, seen in neither.", "Only a few kinds of bond are examined in naming a mode's motion, so it may also stretch others.", "The magnetic order has less symmetry than the atoms, and the modes are averaged over its domains, so any splitting that it causes is left out.", "The lines are at their harmonic, transverse frequencies. Stability away from Γ wasn't calculated. Intensities are areas, averaged over directions and for a mole of the formula as it's written. A relative one has the largest as 100, and is null where symmetry forbids the line. Only the main shares of the kinetic energy are given.", "The remaining notes are on the crystal's structure and ground state.", "A real form can lie above another if it is made at high pressure or temperature. DFT can also misrank two forms, as r²SCAN puts rutile above anatase, and hcp Co above bcc.", "In our tests on five chlorides and bromides, the gap in r²SCAN with a U was up to 1.5 eV too narrow. We have tested no fluoride, whose gap may be several eV too narrow.", "r²SCAN+U can choose the wrong magnetic order, or give one to a crystal that really has none."], "caution": "The crystal's structure or ground state is in some doubt; see the notes after the results.", "structure": {"cell": {"a": 8.49}, "sites": [["Rb", "8c", 0.25, 0.25, 0.25], ["Cr", "4a", 0, 0, 0], ["F", "24e", 0.2153, 0, 0]], "relaxed_in": "r²SCAN+U (U = 1 eV on Cr)", "starting_structure": "a calculated one from the Materials Project"}, "values": {"infrared_active_lines": 3, "strongest_line_cm-1": 609, "its_intensity_km_per_mol": 1500, "total_intensity_km_per_mol": 1868, "highest_polar_longitudinal_frequency_cm-1": 673, "lines": [{"frequency_cm-1": 73, "symmetry": "T1g", "relative_intensity": null, "raman_active": false, "kinetic_energy": "F 100%", "motion": "turns CrF₆ groups"}, {"frequency_cm-1": 82, "symmetry": "T2g", "relative_intensity": null, "raman_active": true, "kinetic_energy": "Rb 100%"}, {"frequency_cm-1": 98, "symmetry": "T1u", "relative_intensity": 14, "raman_active": false, "kinetic_energy": "Rb 49%, F 35%, Cr 15%"}, {"frequency_cm-1": 201, "symmetry": "T2u", "relative_intensity": null, "raman_active": false, "kinetic_energy": "F 100%", "motion": "bends CrF₆ groups"}, {"frequency_cm-1": 292, "symmetry": "T2g", "relative_intensity": null, "raman_active": true, "kinetic_energy": "F 100%", "motion": "bends CrF₆ groups"}, {"frequency_cm-1": 314, "symmetry": "T1u", "relative_intensity": 10, "raman_active": false, "kinetic_energy": "F 77%, Cr 23%", "motion": "bends CrF₆ groups"}, {"frequency_cm-1": 389, "symmetry": "Eg", "relative_intensity": null, "raman_active": true, "kinetic_energy": "F 100%", "motion": "stretches Cr–F antisymmetrically"}, {"frequency_cm-1": 597, "symmetry": "A1g", "relative_intensity": null, "raman_active": true, "kinetic_energy": "F 100%", "motion": "stretches Cr–F symmetrically"}, {"frequency_cm-1": 609, "symmetry": "T1u", "relative_intensity": 100, "raman_active": false, "kinetic_energy": "F 54%, Cr 46%", "motion": "stretches Cr–F antisymmetrically"}]}, "ground_state": {"method": "r²SCAN+U", "program": "dft", "energy_above_hull_meV_per_atom": 8, "magnetic_order": "ferromagnetic", "kind_of_order_is_decided_in_this_method": false}, "notes_on_the_results": {"notes": ["The Born charges, as means over directions and each element's atoms, are 1.22 for Rb, 3.52 for Cr and −0.99 for F. A line's dipole needn't follow from the mean Born charges, since their principal values run from −1.58 to −0.70 for F. A flat surface's strongest phonon polariton, at which the permittivity is −1, lies at 653 cm⁻¹.", "The remaining notes are on the crystal's structure and ground state.", "The crystal lies 8 meV per atom above another structure of this formula, one from OQMD in space group P-3m1.", "The magnetic order is undecided, since the lowest states are too close to rank with confidence."]}, "run_times": {"this_property": ["r²SCAN+U finite-difference Γ-point phonons with their ground state (9 atoms, 5×5×5 k-mesh, spin-polarised): 53 s on 16 vCPUs (AMD EPYC).", "r²SCAN+U single point with Berry-phase polarisation (9 atoms, 6×6×6 k-mesh, spin-polarised): 11 s on 4 vCPUs (AMD EPYC).", "r²SCAN+U single point with Berry-phase polarisation, 7 runs (9 atoms, 6×6×6 k-mesh, spin-polarised): 17 to 25 s each on 16 vCPUs (AMD EPYC), summing to 2.4 min.", "HSE06 single point (9 atoms, 4×4×4 k-mesh, spin-polarised): 45 s on 16 vCPUs (AMD EPYC).", "HSE06 DFPT permittivity and Born charges with their ground state (9 atoms, 4×4×4 k-mesh, further k-points of its own for the field's response, spin-polarised): 1.8 min on 32 vCPUs (AMD EPYC).", "Together these used 2.1 vCPU-hours."]}}